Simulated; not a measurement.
{"formula": "CsCdAsSe3", "space_group": "P2_1/c", "property": "point defect", "of": {"defect": "F on Se's site", "site": ["Se", "4e", 0.2085, 0.1148, 0.4719]}, "method": {"name": "HSE06 supercell at one k-point, with the atoms held where r²SCAN+rVV10 left them after a search in PBEsol, and corrected for its size", "program": "VASP 6.6.1, with our DFT code for the band gap and the permittivities, and pydefect 0.10.1 for the correction"}, "notes": ["Charges from +1 to −1 were calculated, in a supercell of 48 atoms whose images lie 12.5 Å apart. There, at one mean-value k-point, away from Γ, VASP relaxed 14 defect structures with PBEsol, and then, with r²SCAN+rVV10, the best at each charge that the defect held. A relaxation stops, often at its first step in the second functional, once it is predicted to gain under 4 meV more in the first or 8 meV in the second, and that gain is counted. One that runs out of steps may have up to 50 meV left. The size correction (after Kumagai and Oba) uses a static permittivity of 6.5 to 10.5 by axis. Of three sites it is on the one that is lowest at a charge of +1, by 0.10 and 0.25 eV in PBEsol. Its other charges were started only there, and on another site its levels may differ.", "Only the nearest neighbours are listed, so longer bonds may be left out.", "The remaining notes are on the crystal's structure and ground state.", "The gap in r²SCAN+rVV10 is typically 20 to 30% too narrow, by our tests."], "caution": "Some of these results are doubtful; see the notes after them.", "structure": {"cell": {"a": 10.377, "b": 6.886, "c": 14.674, "beta": 132.18}, "sites": [["Cs", "4e", 0.1169, 0.207, 0.1818], ["Cd", "4e", 0.4818, 0.1714, 0.1425], ["As", "4e", 0.4027, 0.6441, 0.0321], ["Se", "4e", 0.2085, 0.1148, 0.4719], ["Se", "4e", 0.2535, 0.6848, 0.3446], ["Se", "4e", 0.3387, 0.6533, 0.6341]], "relaxed_in": "r²SCAN+rVV10", "starting_structure": "a measured one from the Crystallography Open Database"}, "values": {"host_band_gap_eV": 2.83, "stable_charges": [1, -1], "further_charges_may_be_stable": true, "transition_levels": [{"charges": "+1/-1", "above_valence_band_eV": 1.67, "below_conduction_band_eV": 1.16}]}, "ground_state": {"method": "r²SCAN+rVV10", "program": "our DFT code", "energy_above_hull_meV_per_atom": 0, "magnetic_order": "none"}, "notes_on_the_results": {"notes": ["VASP then ran HSE06 on three of the defect's structures and on the perfect cell, with the atoms held. Those are the states that were stable in r²SCAN or might become so, and the hybrid hasn't tested any other charge. The valence-band top is the perfect cell's highest level, moved by r²SCAN's step from its k-point to the true top, and the gap of 2.8 eV is HSE06's by our DFT code.", "As the Fermi level rises through the gap, the defect's charge goes from +1 to −1. (+1/−1) lies 1.67 eV above the valence-band top and 1.16 eV below the conduction-band bottom. It takes more than one electron at once, but there the charge 0 lies 0.06 eV higher, so near that a negative U isn't shown.", "Counting from the valence-band top, the study from r²SCAN+rVV10's energies, in the same gap, has (+1/−1) at 1.53 eV.", "At a charge of +1, it has 1 As at 1.88 Å and 1 Cd at 2.50 Å, where Se had 1 As at 2.37 Å and 1 Cd at 2.63 Å, and lies 0.9 Å off the site. At a charge of −1, it has 1 Cd at 2.22 Å and 2 Cs at 2.82 to 2.94 Å, where Se had 1 As at 2.37 Å and 1 Cd at 2.63 Å (of which 1 As is now 3.86 Å away), and lies 1.6 Å off the site, and one Cd atom has moved 0.8 Å towards the defect's site.", "HSE06 often makes so wide a gap too narrow, by a few tenths of an eV or, in the widest, by over 2 eV, so levels may lie further from one edge or both than is given, and one just inside the true gap may be missed."], "on_the_method": {"known_error": "Twenty donors' levels were 0.13 eV from measured ones on average, but the eight deeper than 0.1 eV were 0.3 off and the worst 1.2."}}, "run_times": {"this_property": ["Our DFT code, r²SCAN single point (24 atoms, 18 k-points): 27 s on 4 vCPUs (AMD EPYC).", "Our DFT code, r²SCAN single point (24 atoms, 54 k-points): 19 s on 16 vCPUs (AMD EPYC).", "Our DFT code, r²SCAN single point with band energies, 4 runs (24 atoms): from 15 s (45 k-points, bands at 4 k-points) to 35 s (18 k-points, bands at 58 k-points) on 16 vCPUs, summing to 1.7 min.", "Our DFT code, HSE06 single point with band energies (24 atoms, 18 k-points, bands at 3 k-points): 6.3 min on 32 vCPUs (Intel Xeon).", "Our DFT code, r²SCAN DFPT Γ-point phonons, permittivity and Born charges with their ground state (24 atoms, 24 k-points, further k-points of its own for the field's response): 8.0 min on 16 vCPUs (Intel Xeon).", "pydefect, finite-size charge corrections, 15 runs: 2 to 3 s each on 4 vCPUs (AMD EPYC), summing to 31 s.", "Its runs, timed or not, include those on the perfect crystal, and the semilocal search for the defect's structures."]}}